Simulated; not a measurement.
{"series": "Permittivity and gap: perovskite SrTiO₃ with 1 M for Ti and 1 N for O in 8 formula units, in the lowest arrangement found, stress-free", "what_changes": "M", "about": "These values are gathered from the members' own records, and the series may have further members that aren't given here. A pair of members is compared in the methods that have both. The methods disagree on it if two put it in opposite orders, each by more than any stated margin, and it's otherwise too close to tell if one is within that margin. Signs are counted likewise. A percentage is null where the mean size is within the margin. Agreement between methods doesn't show that they're right.", "quantities": [{"quantity": "1000 over the mean static permittivity", "methods_and_checks": ["DFT in VASP at 0 K, in small ordered cells, from structures that the learned potential PET-MAD proposed. Each functional has its own relaxations. A ferroelectric cell's permittivity is that of one frozen domain. So a dopant or strain that makes it more polar can lower it here, and yet raise it at room temperature, by bringing the Curie point nearer. No such permittivity has a check against measurements. Of the checks against measurements that bear on such cells, r²SCAN+rVV10 passed 2 and missed 3, as the members' records say. It missed the check of changes with doping and alloying. A doped cell is one arrangement in one shape of cell, either of which can decide the sign of a change. Undoped SrTiO₃ is slightly ferroelectric here in r²SCAN+rVV10 and PBEsol, but not in the LDA, so a change that undoes this can raise its permittivity. The real crystal isn't polar even when cold, because of its ions' quantum motion, which is left out here."], "members": [{"member": "Nb", "note": "By formal charges, its ions' shifts give a polarisation in µC/cm² of 16.3 in r²SCAN+rVV10, 17.6 in PBEsol and 11.8 in the LDA. Its own record lists a doubt.", "r²SCAN+rVV10": 4.3, "PBEsol": 6.2, "LDA": 3.9}, {"member": "Ta", "note": "Its own record lists a doubt.", "r²SCAN+rVV10": 4.2, "PBEsol": 5.0}]}, {"quantity": "the permittivity between fields of ±1 MV/cm along the most polarisable axis", "methods_and_checks": ["DFT in VASP at 0 K, in small ordered cells, from structures that the learned potential PET-MAD proposed. Each functional has its own relaxations. Of the checks against measurements that bear on such cells, r²SCAN+rVV10 passed none and missed 1, as the members' records say. A doped cell is one arrangement in one shape of cell, either of which can decide the sign of a change."], "members": [{"member": "Nb", "note": "The field switches it in every functional. Its own record lists a doubt.", "r²SCAN+rVV10": 208.0, "PBEsol": 230.0, "LDA": 200.0}, {"member": "Ta", "note": "The field switches it in every functional. Its own record lists a doubt.", "r²SCAN+rVV10": 199.0, "PBEsol": 218.0}]}, {"quantity": "the gap, in eV", "methods_and_checks": ["DFT in VASP at 0 K, in small ordered cells, from structures that the learned potential PET-MAD proposed. Each functional has its own relaxations, but for the hybrids and any G₀W₀, which are on the r²SCAN+rVV10 structures. Of the checks against measurements that bear on such cells, HSE06 passed 1 and missed none, as the members' records say. A doped cell is one arrangement in one shape of cell, either of which can decide the sign of a change."], "members": [{"member": "Nb", "note": "Its own record lists a doubt.", "r²SCAN+rVV10": 2.13, "PBEsol": 1.81, "LDA": 1.67, "HSE06": 3.16, "dielectric-dependent hybrid": 3.14}, {"member": "Ta", "note": "Its own record lists a doubt.", "r²SCAN+rVV10": 2.05, "PBEsol": 1.74, "LDA": 1.65, "HSE06": 3.05, "dielectric-dependent hybrid": 3.02}], "agreement": {"margin": 0.02, "all methods": {"on_each_member's_sign": {"agree": 2, "disagree": 0}, "on_each_pair's_order": {"agree": 0, "disagree": 0, "too_close_to_tell": 1}}, "PBEsol against r²SCAN+rVV10": {"on_each_member's_sign": {"agree": 2, "disagree": 0}, "on_each_pair's_order": {"agree": 1, "disagree": 0}, "mean_difference": -0.315, "mean_absolute_difference_as_percent_of_the_mean_size": 15.1, "mean_absolute_difference_in_changes_between_members_as_percent_of_their_mean_size": 12.5}, "LDA against r²SCAN+rVV10": {"on_each_member's_sign": {"agree": 2, "disagree": 0}, "on_each_pair's_order": {"agree": 0, "disagree": 0, "too_close_to_tell": 1}, "mean_difference": -0.43, "mean_absolute_difference_as_percent_of_the_mean_size": 20.6, "mean_absolute_difference_in_changes_between_members_as_percent_of_their_mean_size": 75.0}, "HSE06 against r²SCAN+rVV10": {"on_each_member's_sign": {"agree": 2, "disagree": 0}, "on_each_pair's_order": {"agree": 1, "disagree": 0}, "mean_difference": 1.02, "mean_absolute_difference_as_percent_of_the_mean_size": 48.6, "mean_absolute_difference_in_changes_between_members_as_percent_of_their_mean_size": 37.5}, "dielectric-dependent hybrid against r²SCAN+rVV10": {"on_each_member's_sign": {"agree": 2, "disagree": 0}, "on_each_pair's_order": {"agree": 1, "disagree": 0}, "mean_difference": 0.99, "mean_absolute_difference_as_percent_of_the_mean_size": 47.4, "mean_absolute_difference_in_changes_between_members_as_percent_of_their_mean_size": 50.0}}}]}